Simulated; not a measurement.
{"reaction": "MgCp(tBu) → MgCp + tBu", "what": "Loss of tBu from (tert-butyl)(cyclopentadienyl)magnesium as a radical, in the gas", "ligands": {"Cp": "cyclopentadienyl", "tBu": "tert-butyl"}, "about": "Each species is calculated as one uncharged molecule in vacuum, in its lowest form found, whatever its form in a real solid, liquid or vapour. Molecules are chosen to fill series, and some have never been made.", "series": ["Loss of X from MgCpX as a radical, in the gas", "Loss of tBu from Mg(tBu)Z as a radical, in the gas"], "method": {"program": "The DFT code, in Gaussian basis sets, with all electrons and scalar relativity (X2C).", "structures": "Shapes, conformers and spins were searched with the learned potential OrbMol-v2. The lowest few of each spin were then relaxed in PBE0-D3(BJ), which also gave the harmonic vibrations. That used x2c-TZVPPall on C and H, and the energies' basis on other atoms.", "energies": "Single points on those structures, each with a search for lower electronic states, in x2c-TZVPPall (quadruple zeta from K on) with added diffuse functions, and with no counterpoise correction. Open shells are unrestricted, and so is a singlet where that lowers it. Each species has the spin that is lowest in ωB97M-V, which is the main method. ωB97M(2) is a double hybrid.", "CCSD(T)": "On restricted Hartree–Fock orbitals, in x2c-TZVPPall, plus MP2's change on going to x2c-QZVPPall with added diffuse functions. Hf to Hg instead have cc-pwCVTZ-PP and cc-pwCVQZ-PP, with core potentials. The valence is correlated, with any shells just under it, and the rest is frozen. It isn't extrapolated to a complete basis.", "thermal_terms": "An ideal gas at 1 bar, of rigid rotors with PBE0-D3(BJ)'s unscaled harmonic vibrations. The entropy of modes under about 100 cm⁻¹ is damped by Grimme's formula. Only one conformer counts, so entropies and free energies of floppy molecules are rough. All the methods share these terms, and the spin–orbit shift.", "charges_and_bond_orders": "Intrinsic charges and spin populations come from the DFT code's own form of intrinsic atomic orbitals, and bond orders are Wiberg–Mayer indices in similar orbitals.", "spin_orbit_coupling": "Only degenerate radicals' first-order lowering is counted, from their PBE0 orbitals, or for a free atom from the DFT code's built-in PBE atom."}, "check_against_measurements": "This reaction counts as unchecked, as the check had too few cases like it. On 36 measured main-group bond enthalpies (nearly all to H, halogens or alkyls, and none of them to Ga or In), ωB97M-V is off by a mean of 10 kJ/mol (3.1%), and passes the marks that were set beforehand.", "check_of_the_search": "Of 139 random reactions that were searched again, with 2.5 times the effort and other random starts, 0 of 263 species and 2 of 32 saddles came out over 4 kJ/mol lower. The largest fall in a barrier was 41 kJ/mol (13%). The reaction enthalpies moved by a mean of 0.1 kJ/mol (0.04%). That leaves out 1 whose repeat hadn't ended.", "products_less_reactants": {"enthalpy_at_298_K_kJ_per_mol": {"ωB97M-V": 215.3, "PBE0-D3(BJ)": 186.3, "r²SCAN-D4": 172.1, "ωB97M(2)": 204.1, "CCSD(T)": 212.1}, "agreement": "The 5 values agree on its sign. They span 43 kJ/mol, or 20% of ωB97M-V's.", "its_parts_kJ_per_mol": {"ωB97M-V electronic energy": 222.6, "spin–orbit shift": 0.0, "PBE0-D3(BJ) zero-point energy": -8.3, "heating to 298 K": 1.0}, "PBE0-D3(BJ)_entropy_at_298_K_J_per_mol_K": 164, "ωB97M-V_Gibbs_energy_at_1_bar_kJ_per_mol": {"298 K": 166, "500 K": 131, "700 K": 96}, "D3(BJ)_dispersion's_part_of_PBE0's_value_kJ_per_mol": 12.6}, "the_broken_bond_in_PBE0-D3(BJ)": {"ligand": "tBu", "distances_Å": {"Mg–C": 2.115}, "bond_order": 0.54, "relaxed_force_constant_N_per_m": 143, "ligand's_intrinsic_charge_e": -0.62, "ligand's_Bader_charge_e": -0.74, "electronic_energy_to_part_the_unrelaxed_fragments_kJ_per_mol": 238, "their_relaxation_afterwards_kJ_per_mol": {"the rest": -1, "the ligand": -44}}, "ceilings_on_the_rate": {"method": "A rough ceiling, as no path was searched: the equilibrium constant, times the rate at which the two products would rejoin if every collision of hard spheres 5 Å across did so, and at most kT/h. A barrier to rejoining, a change of spin or the need to line up makes the real rate lower, perhaps by powers of ten. It's the forward rate alone, in the high-pressure limit, so a small molecule at a reactor's pressure can be far slower, and a surface far faster. The rates aren't checked against measurements, and an error of 10 kJ/mol changes one 8-fold at 300 °C. The methods share their entropies, whose error can be tenfold too, and isn't in the spread.", "200 °C": {"log10_of_the_rate_per_s": {"ωB97M-V": -5.2, "PBE0-D3(BJ)": -2.0, "r²SCAN-D4": -0.4, "ωB97M(2)": -3.9, "CCSD(T)": -4.8}, "spread_across_methods_in_powers_of_ten": 4.8, "in_ωB97M-V": {"set_by": "the products' parting", "ΔH_kJ_per_mol": 213, "log10_of_the_prefactor_of_exp(−ΔH/RT)_per_s": 18.4}}, "300 °C": {"log10_of_the_rate_per_s": {"ωB97M-V": -1.0, "PBE0-D3(BJ)": 1.6, "r²SCAN-D4": 2.9, "ωB97M(2)": 0.0, "CCSD(T)": -0.7}, "spread_across_methods_in_powers_of_ten": 3.9, "in_ωB97M-V": {"set_by": "the products' parting", "ΔH_kJ_per_mol": 212, "log10_of_the_prefactor_of_exp(−ΔH/RT)_per_s": 18.3}}, "400 °C": {"log10_of_the_rate_per_s": {"ωB97M-V": 1.9, "PBE0-D3(BJ)": 4.2, "r²SCAN-D4": 5.3, "ωB97M(2)": 2.8, "CCSD(T)": 2.2}, "spread_across_methods_in_powers_of_ten": 3.4, "in_ωB97M-V": {"set_by": "the products' parting", "ΔH_kJ_per_mol": 211, "log10_of_the_prefactor_of_exp(−ΔH/RT)_per_s": 18.2}}}, "species": [{"species": "MgCp(tBu)", "name": "(tert-butyl)(cyclopentadienyl)magnesium", "formula": "C9H14Mg", "spin": "singlet", "starts_relaxed": {"by the learned potential": 32, "by DFT, until clearly higher": 1}, "in_PBE0-D3(BJ)": {"bonds_to_the_centre": [{"ligand": "Cp", "count": 1, "binds": "by 5 of its 5 possible donor atoms", "distances_Å": {"Mg–C": [2.322, 2.323, 2.323, 2.323, 2.323]}, "sum_of_those_bonds'_orders": 0.29, "ligand's_intrinsic_charge_e": -0.91}, {"ligand": "tBu", "count": 1, "distances_Å": {"Mg–C": 2.115}, "bond_order": 0.54, "relaxed_force_constant_N_per_m": 143, "ligand's_intrinsic_charge_e": -0.62}], "angles_degrees": {"C–Mg–Cp": [180]}, "centre's_charge_e": {"intrinsic": 1.53, "Bader": 1.6}, "dipole_moment_D": 1.06, "highest_filled_level_eV": -5.84, "orbital_gap_eV": 5.35, "zero_point_energy_kJ_per_mol": 533.7, "entropy_at_298_K_J_per_mol_K": 444, "strongest_harmonic_infrared_bands_[cm⁻¹,km/mol]": [[802, 275], [1033, 50], [2952, 306], [3049, 92], [3086, 94]], "atoms_Å": "Mg 0.000 0.000 0.000; C -1.327 0.199 -1.896; C -1.401 -1.144 -1.458; C -0.110 -1.712 -1.567; C 0.762 -0.719 -2.073; C 0.010 0.461 -2.276; H -2.151 0.894 -1.952; H -2.292 -1.654 -1.121; H 0.158 -2.730 -1.327; H 1.813 -0.847 -2.287; H 0.386 1.393 -2.673; C -0.339 1.896 2.308; C 0.432 0.624 1.974; C 1.924 0.903 2.126; C 0.036 -0.462 2.968; H -1.422 1.757 2.249; H -0.117 2.225 3.338; H -0.077 2.730 1.649; H 2.155 1.227 3.155; H 2.537 0.018 1.929; H 2.271 1.699 1.459; H -1.034 -0.691 2.934; H 0.578 -1.398 2.804; H 0.259 -0.143 4.000"}}, {"species": "MgCp", "name": "(cyclopentadienyl)magnesium", "formula": "C5H5Mg", "spin": "doublet", "⟨S²⟩_in_ωB97M-V": 0.75, "starts_relaxed": {"by the learned potential": 24, "by DFT, until clearly higher": 1}, "in_PBE0-D3(BJ)": {"bonds_to_the_centre": [{"ligand": "Cp", "count": 1, "binds": "by 5 of its 5 possible donor atoms", "distances_Å": {"Mg–C": [2.349, 2.349, 2.351, 2.352, 2.353]}, "sum_of_those_bonds'_orders": 0.27, "ligand's_intrinsic_charge_e": -0.94}], "centre's_charge_e": {"intrinsic": 0.94, "Bader": 0.89}, "centre's_intrinsic_spin_population": 0.94, "dipole_moment_D": 0.46, "highest_filled_level_eV": -4.89, "orbital_gap_eV": 2.96, "zero_point_energy_kJ_per_mol": 219.4, "entropy_at_298_K_J_per_mol_K": 295, "strongest_harmonic_infrared_bands_[cm⁻¹,km/mol]": [[383, 48], [802, 247], [1033, 30], [1156, 8], [1470, 5]], "atoms_Å": "Mg 0.000 0.000 0.000; C -0.815 2.184 -0.316; C 0.221 2.251 0.643; C 1.426 1.867 0.013; C 1.135 1.562 -1.337; C -0.250 1.758 -1.540; H -1.852 2.436 -0.150; H 0.114 2.563 1.672; H 2.402 1.834 0.474; H 1.850 1.255 -2.087; H -0.779 1.628 -2.472"}}, {"species": "tBu", "name": "tert-butyl radical", "formula": "C4H9", "smiles": "C[C](C)C", "spin": "doublet", "⟨S²⟩_in_ωB97M-V": 0.754}], "run_times": ["search over shapes, conformers and spins, with the learned potential OrbMol-v2, 3 runs (11 to 24 atoms): 9 to 104 s each on 4 vCPUs (AMD EPYC).", "PBE0-D3(BJ) relaxations and vibrations, in the DFT code (24 atoms): 175 s on 8 vCPUs (AMD EPYC).", "single points in four functionals, with PBE0's charges and bond orders, in the DFT code (24 atoms): 128 s on 8 vCPUs (AMD EPYC).", "PBE0-D3(BJ) relaxations and vibrations, in the DFT code, 2 runs (11 to 13 atoms): 42 to 46 s each on 4 vCPUs (AMD EPYC).", "single points in four functionals, with PBE0's charges and bond orders, in the DFT code, 2 runs (11 to 13 atoms): 39 to 67 s each on 4 vCPUs (AMD EPYC).", "CCSD(T) in a triple-zeta basis, and MP2 in a quadruple-zeta one, in the DFT code (24 atoms): 678 s on 32 vCPUs (AMD EPYC).", "CCSD(T) in a triple-zeta basis, and MP2 in a quadruple-zeta one, in the DFT code (11 atoms): 84 s on 16 vCPUs (AMD EPYC).", "CCSD(T) in a triple-zeta basis, and MP2 in a quadruple-zeta one, in the DFT code (13 atoms): 83 s on 8 vCPUs (AMD EPYC).", "PBE0-D3(BJ) single points of the two unrelaxed fragments, in the DFT code (11 atoms): 7 s on 8 vCPUs (AMD EPYC)."]}